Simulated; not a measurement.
{"step": "Ti(CH3)Cl3* → TiCl3* + CH3*", "covered_by": "Cl*, 14 in the cell, or 10.0 a nm²", "face": "Al₃Ti(110)", "about": "Part of a network of reactions for the thermal atomic layer deposition of Al3Ti on itself. The slab was cut from the crystal at rev-vdW-DF2's lattice (a = 3.833, c = 8.610 Å), and is 8.1 Å thick, with its lowest 57% of atoms held and Al outermost. In rev-vdW-DF2 it had the lowest surface energy of 23 endings of 9 low-index faces that aren't polar, each in its smallest cell, at chemical potentials midway between those of the film's equilibria with its two neighbouring solids. In rev-vdW-DF2's tests of this slab with Cl, CO and an adatom, a finer k-mesh than the energies' moved an energy of adsorption by up to 0.03 eV (1.9%), a wider cell (where the site was the same) by 0.007 eV (0.5%), and more held layers by 0.07 eV (4.5%), where the percentages are of those energies' mean size.", "method": "Plane-wave PAW DFT in our DFT code. rev-vdW-DF2 made the structures and vibrations, from starts that learned potentials proposed, and r²SCAN+rVV10, optB88-vdW and RPBE are single points on those structures. optB88-vdW is close kin to rev-vdW-DF2, so their agreement shows little. RPBE has no dispersion, so it binds large fragments too weakly, to the slab and to each other. A star marks what is adsorbed. Energies are electronic, with no zero-point energy unless they say so. PET-MAD ran with D3 dispersion. The slab is Al66Ti18, with its lowest 48 atoms held, in a cell of 1.40 nm² by 30 Å, with a dipole correction. Its k-mesh is 2×2 shifted for structures and 3×3 shifted for energies, which are extrapolated from a Gaussian smearing of 0.2 eV. Each energy had a search for lower electronic states. rev-vdW-DF2's also tested for a magnet, and the other methods have spin only where it found one. In a bond or a structure the slab's atoms are marked (s) and the layer's (l), and z is from the slab's highest atom under the layer alone. Atoms count as bonded within 1.22 times the sum of their covalent radii plus 0.1 Å, and hollows of different stacking aren't told apart. Wavenumbers are with the slab held still, so by the reduced mass the stretch of a bond to one of its atoms is too low, by up to about half where that atom is much the lighter. The layer is held still too, so the stretch of a heavy atom's bond to one of its light atoms can be several times too low. The layer's copies are spectators, and whatever the equation names is added to them. Every structure has that same count, which stay whole on the slab but are arranged anew, and its energy is taken against the layer alone, as its own search arranged it, which needn't be the lowest way. What is added can squeeze the spectators into the rest of a small cell, which can cost more than on a wide face at this coverage. Only a metal atom that is added, bare or in a complex, may bond to spectators, and not if one of its ligands is their like. Any other bond to one counts as another species, and so as another step. Whether such a layer would form, or last at a process's temperature, isn't tested here. Each reactant and product is at its lowest found, in a cell of its own with the whole layer. But Ti(CH3)Cl3* was sought by landing the free molecule, so a lower form may lie behind a barrier. A path may pass through such a form, and the values still count from the given one.", "the_layer_alone_in_rev-vdW-DF2": {"copies_by_their_bonds": {"Cl to 2 Al": 10, "Cl to 2 Al and 1 Ti": 4}, "it_rebuilds_the_face": "It moves atoms of the slab by up to about 1.5 Å."}, "search": "The learned potential PET-MAD began 36 scans and 80 guesses with the bonds half made, tried tops in 96 further arrangements of the spectators, and refined the lowest.", "known_errors": ["Against 15 barriers of small molecules on Ru, Rh, Ir and NiAl, derived from measurements (three are those of functionals that match molecular beams, one of them RPBE), the mean absolute error was 0.41 eV (46% of the mean size) in rev-vdW-DF2, 0.50 (55%) in r²SCAN+rVV10, 0.35 (39%) in optB88-vdW and 0.16 (18%) in RPBE. On average rev-vdW-DF2 put the 7 from the gas 0.56 eV (77%) too low, the 5 splittings on the surface 0.29 eV (31%) too low and the 3 recombinations 0.28 eV (22%) too high. In rev-vdW-DF2, 29 differences between them of over 0.2 eV (0.87 on average) were 58% off, and 86% had the right sign. So rev-vdW-DF2 missed our pass mark (0.2 eV and 25%, with differences under 50% off and 85% right in sign). RPBE met it. Trends between faces are barely tested. No measured case had a halogen, a precursor or a large ligand, or was on Mo or a silicide.", "In all 26 whole reactions that were checked against tabulated enthalpies (of metal halides, carbonyls and RuO₄), all four methods put the way from the gaseous precursor to the film too far uphill, by a mean 1.6 to 1.9 eV a molecule (47% to 57% of the mean size). Their spread doesn't show this error, and how it's shared among the steps is unknown.", "That check is of clean faces. Among spectators only two values were checked, water's binding among O on Ru and CO's barrier to burning among O on Rh (with 0.44 of a layer, against the measured 0.5), and the mean absolute error was 0.18 eV (20% of the mean size) in rev-vdW-DF2, 0.33 (37%) in r²SCAN+rVV10, 0.18 (21%) in optB88-vdW and 0.27 (30%) in RPBE. These are too few for a pass.", "A lower arrangement may exist. A fragment that is no step's reactant has seldom had such a start.", "Of 161 random states and tops on covered faces, a search twice as long from another seed found one lower by over 0.1 eV for 29 (18%), by 1.12 eV at most, and only a higher one for 25. It found one for 1 of the 2 that had none.", "In 14 random cases with no spin in the narrower cells, VASP's r²SCAN+rVV10 gave the saddles' heights over their two ends within 0.008 eV of this program's on average (1.0% of their mean size), and 0.04 eV at worst."], "outcome": "Its barrier is unknown, which doesn't show that the step is slow. The search with the potential found no path from these reactants to these products. That may mean that the layer leaves it no room or reacts with it, or only that the search failed.", "notes": ["Ti(CH3)Cl3* is bound differently on the clean face (Ti to 4 Al and 1 Ti; C to 1 Al; Cl to 1 Al (×3)), so the two faces' values are of unlike states."], "doubts": ["Some of these results are doubtful; see the notes after them."], "notes_on_the_results": {"doubts": ["Ti(CH3)Cl3*, with the layer, moves an atom of the slab by about 1.53 Å, so it doesn't simply lie on the face as that was cut.", "In rev-vdW-DF2 1 of 5 starts of Ti(CH3)Cl3* didn't stay as they were. The lowest of those moved an atom of the surface by 2.6 Å, 1.81 eV above the given state.", "CH3*, with the layer, moves an atom of the slab by about 1.96 Å, so it doesn't simply lie on the face as that was cut.", "In rev-vdW-DF2 1 of 5 starts of CH3* didn't stay as they were. The lowest of those moved an atom of the surface by 2.1 Å, 0.05 eV below the given state, which may be short-lived."]}, "run_times": ["a search for a fragment's layers with the learned potential PET-MAD (108 atoms): 3,457 s on 16 vCPUs (AMD EPYC).", "anneals by molecular dynamics, and relaxations with a learned potential, and not DFT (98 atoms): 117 s on one shared H100.", "relaxations with a learned potential, and not DFT (98 atoms): 2 s on one shared H100.", "rev-vdW-DF2 relaxation of a slab in our DFT code, 2 runs (98 atoms): 88 to 114 s each on 16 vCPUs (AMD EPYC).", "rev-vdW-DF2 single point on a slab in our DFT code, with a search for lower electronic states (98 atoms): 217 s on 16 vCPUs (AMD EPYC).", "a search for a fragment's poses with the learned potential PET-MAD (92 atoms): 869 s on 16 vCPUs (Intel Xeon).", "a search for a step's saddles with the learned potential PET-MAD, 2 runs (92 to 106 atoms): 3,615 to 3,619 s each on 16 vCPUs (AMD EPYC, Intel Xeon).", "a search for a fragment's poses among spectators with the learned potential PET-MAD (106 atoms): 1,021 s on 16 vCPUs (Intel Xeon)."]}